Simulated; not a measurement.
{"formula": "Rb2Tl2PoO6", "space_group": "C2/m", "property": "relaxed structure and formation energy", "method": {"name": "r²SCAN", "program": "our DFT code", "known_error": "On oxides and halides in our tests, it missed measured formation enthalpies by 0.07 eV per atom and volumes by 1% on average."}, "notes": ["A learned potential took the relaxation's first steps, and DFT finished it. No distortion of lower symmetry was looked for, except any that an order of spins or orbitals brings, so the crystal may be unstable against one.", "The values with spin–orbit coupling rest on a further run, with no atom moved. All the others leave it out. In our tests on six compounds, our DFT code and VASP differed by 0.01 eV per atom on average in the coupling's effect on the formation energy.", "The hull is built from a list of measured and predicted phases of these elements, in the same method. Most of those were relaxed by a learned potential and then loosely by DFT, which in a few left the potential's cell as it was.", "Without spin–orbit coupling, which lowers free atoms of Tl, Pb, Bi and Po, the cohesive energy is too high.", "The density takes Po's mass number as 209.", "A label such as O1 counts that element's sites, in the structure's order.", "Our list of phases has no other structure of this formula, so none was compared.", "Nearly all the compounds of Po from which the hull is built are copies of like elements' compounds, so a missing competing phase is likelier than usual.", "Polonium has no stable isotope, so this crystal is radioactive."], "caution": "Some of these results are doubtful; see the notes after them.", "values": {"formation_energy_eV_per_atom": -1.111, "energy_above_hull_meV_per_atom": 36, "cohesive_energy_eV_per_atom": 3.37, "band_gap_eV": 1.91, "gap_is_direct": false, "least_direct_gap_eV": 2.26, "density_g_per_cm3": 7.17, "volume_Å3_per_atom": 18.63, "magnetic_order": "none", "formation_energy_with_spin_orbit_eV_per_atom": -1.033, "band_gap_with_spin_orbit_eV": 1.9, "least_direct_gap_with_spin_orbit_eV": 2.23, "dimensions_of_bonding": 3, "is_polar": false, "nearest_neighbours_Å": {"Po–O": 2.27, "Tl–O": 2.29, "Rb–O": 2.9}, "neighbours": {"Rb": "6 O (2 at 2.90, 2 at 2.93 and 2 at 2.94 Å)", "Tl": "6 O (2 at 2.29, 2 at 2.30 and 2 at 2.35 Å) [TlO₆ octahedron, angles 81 to 99°]", "Po": "6 O at 2.27 Å [PoO₆ octahedron, angles 82 to 98°]", "O1": "1 Po at 2.27 Å, 2 Tl at 2.30 Å and 2 Rb at 2.93 Å", "O2": "1 Po at 2.27 Å, 2 Tl at 2.29 and 2.35 Å and 2 Rb at 2.90 and 2.94 Å"}, "shortest_distances_of_other_pairs_Å": {"Tl–Tl": 3.42, "Rb–Rb": 3.43, "Tl–Po": 3.46, "Rb–Tl": 3.82, "Rb–Po": 3.88}, "lowest_mixture_of_other_formulas": [{"formula": "Rb2PoO3", "space_group": "P2_1/c", "share_of_atoms": 0.545, "formation_energy_eV_per_atom": -1.451, "structure_is_by_analogy": true}, {"formula": "Tl2O3", "space_group": "Ia-3", "share_of_atoms": 0.455, "formation_energy_eV_per_atom": -0.783, "structure_is_from": "the Materials Project"}], "energy_above_that_mixture_meV_per_atom": 36}, "structure": {"cell": {"a": 6.021, "b": 10.343, "c": 6.915, "beta": 107.89}, "sites": [["Rb", "4g", 0, 0.1708, 0], ["Tl", "4h", 0, 0.3349, 0.5], ["Po", "2c", 0, 0, 0.5], ["O", "4i", 0.2655, 0, 0.3277], ["O", "8j", 0.2196, 0.1663, 0.6739]], "relaxed_in": "r²SCAN", "before_relaxation": {"source": "a guess, made by putting other elements into another crystal's structure, with its cell estimated from like compounds, by learned potentials and a fit to DFT's volumes", "space_group": "C2/m", "cell": {"a": 6.036, "b": 10.354, "c": 6.986, "beta": 107.66}, "sites": [["Rb", "4g", 0, 0.1716, 0], ["Tl", "4h", 0, 0.3349, 0.5], ["Po", "2c", 0, 0, 0.5], ["O", "4i", 0.2691, 0, 0.3261], ["O", "8j", 0.2221, 0.1689, 0.6757]]}}, "notes_on_the_results": {"notes": ["Through its 6 O, Tl shares edges with 3 Tl and 3 Po. Through its 6 O, Po shares edges with 6 Tl. That count leaves out Rb.", "The formation energy is relative to bcc Rb, hcp Tl, simple cubic Po and O₂ molecules.", "The relaxed crystal is itself among the listed phases, one built by analogy with a form of Rb₂Tl₂PbO₆.", "No moments survive from a start with parallel spins.", "The band gap is indirect, from a point near k = (0.64, 0, −0.2) to Γ. The least direct gap lies at a point near k = (0, 0.5, 0). Here k is in the reciprocal axes of the conventional cell.", "Spin–orbit coupling narrows the gap in r²SCAN little, if at all. In our tests on such compounds of Pb, Bi or Po, that gap was typically 20 to 30% narrower than HSE06's, which may itself be too wide."]}, "run_times": {"relaxation_and_ground_state": ["The learned potential PET-MAD, first guess at the structure, which DFT may not use (11 atoms): 9 s on 4 vCPUs (Intel Xeon).", "Our DFT code, r²SCAN single point, 3 runs (11 atoms): from 9 s (30 k-points) to 32 s (48 k-points, spin-polarised) on 4 vCPUs (Intel Xeon), summing to 64 s.", "Our DFT code, r²SCAN relaxation (11 atoms, 48 k-points, 6 steps): 44 s on 4 vCPUs (Intel Xeon).", "Our DFT code, r²SCAN single point with band energies (11 atoms, 48 k-points, bands at 98 k-points): 6 s on 16 vCPUs (Intel Xeon).", "Our DFT code, r²SCAN single point with band energies, 2 runs (11 atoms, 48 k-points): 15 s (bands at 35 k-points) and 18 s (bands at 11 k-points) on 4 vCPUs (Intel Xeon).", "Our DFT code, r²SCAN+SOC single point with band energies (11 atoms, 30 k-points, bands at 13 k-points): 34 s on 16 vCPUs (Intel Xeon).", "Together these used 21 vCPU-minutes."]}}